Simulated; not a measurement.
{"formula": "Zr2CoH5", "space_group": "P4/ncc", "property": "surface energy and work function", "of": {"face": "(2 1 1)", "termination": "H, with H at 0.11 Å and H at 0.55 Å beneath it as cut"}, "method": {"name": "r²SCAN on a slab", "program": "dft", "known_error": "In our r²SCAN tests on four faces of Fe and Ni, work functions were 0.25 to 1.0 eV too low, and Fe's mean surface energy matched measurement; other magnets' are untested."}, "notes": ["The slab was started in the crystal's magnetic order, and no other was tried at the face.", "The surface stress is rough: in our test on one face of a metal, it went from 0.8 to 1.9 N/m with the mesh and the thickness.", "The moments are sizes, for each element's outermost atoms, however deep those lie. Each is within a sphere whose radius is about 0.4 of its atom's shortest bond, so a change in that bond at the face changes the value by that alone.", "The cut isn't flat, but goes round some atoms.", "The slab is bare and stoichiometric. A learned potential (PET-OMat) chose its cut and starting positions, from which r²SCAN relaxed it. A reconstruction may have been missed, and no other thickness was tried.", "The remaining notes are on the crystal's structure and ground state.", "r²SCAN can give a metal moments that are too large, or that the real one lacks, and can choose the wrong order."], "caution": "Some of these results are doubtful; see the notes after them.", "structure": {"origin_choice": 2, "cell": {"a": 6.859, "c": 5.701}, "sites": [["Zr", "8f", 0.0885, 0.9115, 0.25], ["Co", "4c", 0.25, 0.25, 0.014], ["H", "4b", 0.75, 0.25, 0], ["H", "16g", 0.0347, 0.1641, 0.0699]], "relaxed_in": "r²SCAN", "starting_structure": "a measured one, of the deuterated compound, from the Crystallography Open Database", "slab": {"atoms": 128, "thickness_A": 10.8, "surface_cell": {"a": 8.92, "b": 11.25, "gamma": 81.7}}}, "values": {"surface_energy_J_per_m2": 1.46, "work_function_eV": 3.94, "tensile_surface_stress_averaged_over_directions_N_per_m": 1.9, "outer_atoms_move_out_from_slab_middle_A": {"H": 0.03}, "moment_within_spheres_of_topmost_atoms_μB": {"Co": 1.35}, "their_moment_within_spheres_in_the_crystal_μB": {"Co": 1.06}}, "ground_state": {"method": "r²SCAN", "program": "dft", "energy_above_hull_meV_per_atom": 43, "magnetic_order": "ferromagnetic"}, "notes_on_the_results": {"notes": ["Relaxing moves H atoms by up to 1.4 Å, so the values are of a face that has rearranged, and may no longer end as it was cut.", "The cut breaks 26.2 Zr–Zr (3.13 to 3.64 Å), 22.2 Zr–H (2.05 to 2.16 Å), 16.1 Zr–Co (2.90 to 2.98 Å) and 2.0 Co–H (1.62 Å) bonds per nm², besides 10.1 H–H (2.08 Å) contacts, for the two new faces together.", "Another cut of this face gives 1.41 J/m²."]}, "run_times": {"this_property": ["The learned potential PET-OMat, first guess at the structure, which DFT may not use (32 atoms): 8 s on 4 vCPUs (Intel Xeon).", "The learned potential PET-OMat, screening and relaxations of candidate slabs, 4 runs: from 78 s (at most 96 atoms, 1 face) to 9.8 min (at most 200 atoms, 9 faces) on 16 vCPUs, summing to 16 min.", "r²SCAN relaxation in a fixed cell, 5 runs (spin-polarised, cell with vacuum): from 63 s (64 atoms, 36 k-points, 5 steps) to 9.5 min (128 atoms, 20 k-points, 15 steps) on 16 vCPUs, summing to 19 min.", "r²SCAN single point, 8 runs (spin-polarised): from 74 s (32 atoms, 768 k-points) to 6.0 min (64 atoms, 64 k-points, cell with vacuum) on 16 vCPUs, summing to 27 min.", "Together these used 16 vCPU-hours.", "These runs were for 5 cuts of its faces together."]}}